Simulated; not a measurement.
{"formula": "Pd2ZrGa", "space_group": "Fm-3m", "property": "relaxed structure and formation energy", "method": {"name": "r²SCAN", "program": "dft", "known_error": "On alloys and other crystals with few anions or none in our tests, it missed measured formation enthalpies by 0.05 eV per atom and volumes by 1.5% on average."}, "notes": ["A learned potential took the relaxation's first steps, and DFT finished it. No distortion of lower symmetry was looked for, except any that an order of spins or orbitals brings, so the crystal may be unstable against one.", "The hull is built from a list of measured and predicted phases of these elements, in the same method. Most of those were relaxed by a learned potential and then loosely by DFT, which in a few left the potential's cell as it was.", "In our tests the cohesive energies of 22 transition metals missed by 0.4 eV per atom on average, and a compound carries its elements' errors in proportion.", "The states at the Fermi level are averaged over about 0.1 eV.", "The relaxed crystal is itself among the listed phases, one from the Materials Project."], "structure": {"cell": {"a": 6.411}, "sites": [["Pd", "8c", 0.25, 0.25, 0.25], ["Zr", "4a", 0, 0, 0], ["Ga", "4b", 0.5, 0.5, 0.5]], "relaxed_in": "r²SCAN", "before_relaxation": {"source": "a calculated one from the Materials Cloud three-dimensional crystals database, as copied in the data set Massive Atomic Diversity", "space_group": "Fm-3m", "cell": {"a": 6.366}, "sites": [["Pd", "8c", 0.25, 0.25, 0.25], ["Zr", "4a", 0, 0, 0], ["Ga", "4b", 0.5, 0.5, 0.5]]}}, "values": {"formation_energy_eV_per_atom": -0.747, "energy_above_hull_meV_per_atom": 52, "cohesive_energy_eV_per_atom": 4.93, "band_gap_eV": 0.0, "states_at_fermi_level_per_eV_per_atom": 0.65, "unenhanced_sommerfeld_coefficient_mJ_per_K2_per_mol_of_atoms": 1.52, "density_g_per_cm3": 9.42, "volume_Å3_per_atom": 16.47, "magnetic_order": "none", "dimensions_of_bonding": 3, "is_polar": false, "nearest_neighbours_Å": {"Pd–Ga": 2.78, "Pd–Zr": 2.78}, "neighbours": {"Pd": "4 Zr at 2.78 Å, 4 Ga at 2.78 Å and 6 Pd at 3.21 Å", "Zr": "8 Pd at 2.78 Å and 6 Ga at 3.21 Å", "Ga": "8 Pd at 2.78 Å and 6 Zr at 3.21 Å"}, "lowest_mixture_of_other_formulas": [{"formula": "ZrPdGa", "space_group": "P2_1/m", "share_of_atoms": 0.5, "formation_energy_eV_per_atom": -0.814, "structure_is_by_analogy": true}, {"formula": "ZrPd3", "space_group": "P6_3/mmc", "share_of_atoms": 0.333, "formation_energy_eV_per_atom": -0.847, "structure_is_from": "the Materials Project"}, {"formula": "PdGa", "space_group": "P2_13", "share_of_atoms": 0.167, "formation_energy_eV_per_atom": -0.656, "structure_is_from": "the Materials Project"}], "energy_above_that_mixture_meV_per_atom": 52}, "notes_on_the_results": {"notes": ["The formation energy is relative to fcc Pd (ferromagnetic in r²SCAN, unlike the real metal; the moments lower it by about 10 meV per atom), ω-Zr (lower in r²SCAN than its usual form) and α-Ga.", "Another structure of this formula, one from Alexandria in space group P6_3/mmc, lies 37 meV per atom below the crystal. That structure has a formation energy of −0.784 eV per atom and 17.1 Å³ per atom, and is listed with 8 atoms in its primitive cell. On its own mesh of k-points, that structure's gap is zero in r²SCAN.", "No lower state came from starting with parallel or opposed spins."]}, "run_times": {"relaxation_and_ground_state": ["r²SCAN single point, 7 runs: from 2 s (4 atoms, 8×8×8 k-mesh, light settings) to 41 s (8 atoms, 256 k-points, spin-polarised, light settings) on 4 vCPUs (AMD EPYC), summing to 82 s.", "r²SCAN relaxation, 2 runs (4 atoms, 4 steps): 12 s (8×8×8 k-mesh) and 16 s (15×15×15 k-mesh) on 4 vCPUs (AMD EPYC).", "r²SCAN single point with band energies (4 atoms, 9×9×9 k-mesh, bands at 132 k-points): 21 s on 4 vCPUs (Intel Xeon).", "Together these used 8.7 vCPU-minutes."]}}